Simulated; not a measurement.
{"formula": "HfMnIn5", "space_group": "P4/mmm", "property": "magnetic moments under pressure", "method": {"name": "r²SCAN, from cells of slightly less and more volume with the shape and atoms relaxed, at 0 K", "program": "dft", "known_error": "In our tests of r²SCAN on three strongly magnetic metals, the net moment's fall with pressure was within 12% of the measured one in two of them, but three times too small in YFe₂, and in 29 crystals whose d ln m/d ln V was 1 or more, another meta-GGA found no magnetic order in half, and typically differed by a factor of two in the rest."}, "notes": ["The values leave out spin–orbit coupling.", "The remaining notes are on the crystal's structure and ground state.", "r²SCAN can give a metal moments that are too large, or that the real one lacks, and can choose the wrong order."], "structure": {"cell": {"a": 4.614, "c": 7.288}, "sites": [["Hf", "1a", 0, 0, 0], ["Mn", "1b", 0, 0, 0.5], ["In", "1c", 0.5, 0.5, 0], ["In", "4i", 0, 0.5, 0.2923]], "relaxed_in": "r²SCAN", "starting_structure": "a guess, made by putting other elements into a known structure and scaling its cell"}, "values": {"log_moment_slope_with_log_volume": 0.9, "hydrostatic_bulk_modulus_GPa": 61.6}, "ground_state": {"method": "r²SCAN", "program": "dft", "energy_above_hull_meV_per_atom": 73, "magnetic_order": "antiferromagnetic"}, "notes_on_the_results": {"notes": ["With 2% less and more volume (steps of 0.02 in ln V), and the shape and atoms relaxed, in the same magnetic order, the pressure changes by +1.33 and −1.14 GPa, which is a bulk modulus of 61.6 GPa. Each 1% of volume changes a by 0.58% and c by −0.16%.", "The integral of the spin density's size, which is 0.63 μB per atom, changes by −1.89% when squeezed and by +1.72% when stretched, so d ln m/d ln V is 0.90."]}, "run_times": {"this_property": ["r²SCAN relaxation in a fixed cell, 7 runs (14 atoms, 288 k-points, spin-polarised): from 21 s (2 steps) to 34 s (3 steps) on 16 vCPUs (AMD EPYC), summing to 3.0 min."]}}